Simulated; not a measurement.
{"step": "Ru(dmbd)(CO)3* → Ru(CH3C(CH)C(CH2)CH3)(CO)3* + H*", "covered_by": "NH*, 6 in the cell, or 3.8 a nm²", "abbreviations": {"dmbd": "2,3-dimethylbutadiene, C6H10"}, "face": "Ru(0001)", "about": "Part of a network of reactions for the thermal atomic layer deposition of Ru on itself. The slab was cut from the crystal at rev-vdW-DF2's lattice (a = 2.711, c = 4.276 Å), and is 6.4 Å thick, with its lowest 50% of atoms held. In rev-vdW-DF2's tests of this slab with Cl, CO and an adatom, a finer k-mesh than the energies' moved an energy of adsorption by up to 0.01 eV (0.5%), a wider cell (where the site was the same) by 0.01 eV (0.6%), and more held layers by 0.07 eV (3.3%), where the percentages are of those energies' mean size.", "method": "Plane-wave PAW DFT in our DFT code. rev-vdW-DF2 made the structures and vibrations, from starts that learned potentials proposed, and r²SCAN+rVV10, optB88-vdW and RPBE are single points on those structures. optB88-vdW is close kin to rev-vdW-DF2, so their agreement shows little. RPBE has no dispersion, so it binds large fragments too weakly, to the slab and to each other. A star marks what is adsorbed. Energies are electronic, with no zero-point energy unless they say so. PET-MAD ran with D3 dispersion. The slab is Ru100, with its lowest 50 atoms held, in a cell of 1.59 nm² by 25 Å, with a dipole correction. Its k-mesh is 2×2 shifted for structures and 3×3 shifted for energies, which are extrapolated from a Gaussian smearing of 0.2 eV. Each energy had a search for lower electronic states. rev-vdW-DF2's also tested for a magnet, and the other methods have spin only where it found one. In a bond or a structure the slab's atoms are marked (s) and the layer's (l), and z is from the slab's highest atom under the layer alone. Atoms count as bonded within 1.22 times the sum of their covalent radii plus 0.1 Å, and hollows of different stacking aren't told apart. Wavenumbers are with the slab held still, so by the reduced mass the stretch of a bond to one of its atoms is too low, by up to about half where that atom is much the lighter. The layer is held still too, so the stretch of a heavy atom's bond to one of its light atoms can be several times too low. The layer's copies are spectators, and whatever the equation names is added to them. Every structure has that same count, which stay whole on the slab but are arranged anew, and its energy is taken against the layer alone, as its own search arranged it, which needn't be the lowest way. What is added can squeeze the spectators into the rest of a small cell, which can cost more than on a wide face at this coverage. Only a metal atom that is added, bare or in a complex, may bond to spectators, and not if one of its ligands is their like. Any other bond to one counts as another species, and so as another step. Whether such a layer would form, or last at a process's temperature, isn't tested here. Each reactant and product is at its lowest found, in a cell of its own with the whole layer. But Ru(dmbd)(CO)3* was sought by landing the free molecule, so a lower form may lie behind a barrier. A path may pass through such a form, and the values still count from the given one.", "the_layer_alone_in_rev-vdW-DF2": {"copies_by_their_bonds": {"N to 3 Ru": 6}}, "search": "The learned potential PET-MAD began 18 scans and 40 guesses with the bonds half made, tried tops in 128 further arrangements of the spectators, and refined the lowest. DFT tried 3 of its lowest paths, and a lower one may exist. Moves between sites, of the spectators too, are taken to be faster than the step.", "known_errors": ["Against 15 barriers of small molecules on Ru, Rh, Ir and NiAl, derived from measurements (three are those of functionals that match molecular beams, one of them RPBE), the mean absolute error was 0.41 eV (46% of the mean size) in rev-vdW-DF2, 0.50 (55%) in r²SCAN+rVV10, 0.35 (39%) in optB88-vdW and 0.16 (18%) in RPBE. On average rev-vdW-DF2 put the 7 from the gas 0.56 eV (77%) too low, the 5 splittings on the surface 0.29 eV (31%) too low and the 3 recombinations 0.28 eV (22%) too high. In rev-vdW-DF2, 29 differences between them of over 0.2 eV (0.87 on average) were 58% off, and 86% had the right sign. So rev-vdW-DF2 missed our pass mark (0.2 eV and 25%, with differences under 50% off and 85% right in sign). RPBE met it. Trends between faces are barely tested. No measured case had a halogen, a precursor or a large ligand, or was on Mo or a silicide.", "In all 26 whole reactions that were checked against tabulated enthalpies (of metal halides, carbonyls and RuO₄), all four methods put the way from the gaseous precursor to the film too far uphill, by a mean 1.6 to 1.9 eV a molecule (47% to 57% of the mean size). Their spread doesn't show this error, and how it's shared among the steps is unknown.", "That check is of clean faces. Among spectators only two values were checked, water's binding among O on Ru and CO's barrier to burning among O on Rh (with 0.44 of a layer, against the measured 0.5), and the mean absolute error was 0.18 eV (20% of the mean size) in rev-vdW-DF2, 0.33 (37%) in r²SCAN+rVV10, 0.18 (21%) in optB88-vdW and 0.27 (30%) in RPBE. These are too few for a pass.", "A lower arrangement may exist. A fragment that is no step's reactant has seldom had such a start.", "Of 161 random states and tops on covered faces, a search twice as long from another seed found one lower by over 0.1 eV for 29 (18%), by 1.12 eV at most, and only a higher one for 25. It found one for 1 of the 2 that had none.", "In 14 random cases with no spin in the narrower cells, VASP's r²SCAN+rVV10 gave the saddles' heights over their two ends within 0.008 eV of this program's on average (1.0% of their mean size), and 0.04 eV at worst."], "outcome": "The top is a saddle that was converged on DFT's forces, with a negative curvature along its mode. DFT relaxations from its two sides gave the structures before and after it. Those could stop at 0.05 eV/Å, so either may be a shelf and no true minimum. It's the highest point of a path of several stages, not all of which DFT followed.", "top_above_the_reactants_eV": {"covered": {"rev-vdW-DF2": 0.6, "r²SCAN+rVV10": 0.59, "optB88-vdW": 0.71, "RPBE": 0.79, "range": "0.20 eV, 30% of their mean size (0.12 eV without RPBE)"}}, "top_above_the_free_molecule_eV": {"covered": {"rev-vdW-DF2": -2.53, "r²SCAN+rVV10": -3.13, "optB88-vdW": -2.28, "RPBE": 0.71, "range": "3.84 eV, 178% of their mean size (0.85 eV without RPBE)", "signs": "differ, but only by RPBE's"}, "clean": {"rev-vdW-DF2": -3.49, "r²SCAN+rVV10": -4.22, "optB88-vdW": -3.22, "RPBE": -0.35}}, "rise_of_the_top_from_the_clean_face_eV": {"rev-vdW-DF2": 0.96, "r²SCAN+rVV10": 1.09, "optB88-vdW": 0.94, "RPBE": 1.06, "range": "0.15 eV, 15% of their mean size (0.15 eV without RPBE)", "signs": "agree"}, "entrance": "PET-MAD pressed the molecule through the layer onto the slab and lifted it off in several ways, and DFT relaxed only the highest point of the lowest one or two, with the height of its centre held and springs that keep its bonds from stretching far, which can raise it. A point whose layer then moved by over 0.8 Å is passed over, so the easiest way in may be lower. It lay 3.5 Å from the slab, and at -0.37 eV against the free molecule in rev-vdW-DF2. So no clear barrier over the gas was seen, but the potential may hide one further in.", "rates": {"about": "By transition-state theory, at kT/h over the highest in free energy of the top and the two sides, with no tunnelling, diffusion or count of equivalent paths. Where two fragments meet, a constant is per site, and is to be multiplied by both coverages. The adsorbate's atoms vibrate harmonically on a rigid slab, with imaginary modes and those under 50 cm⁻¹ raised to that, which understates the entropy of what is loosely bound. They leave out the layer's own vibrations and the entropy of its arrangements. The products apart have no energy here, so no rise to them is counted.", "°C": [200, 300, 400], "forward": {"rev-vdW-DF2_zero_point_change_to_the_top_eV": -0.25, "rev-vdW-DF2_prefactor_over_the_top_at_300_°C_per_s": "2.3e+13", "log10_rate_constant_per_s": {"rev-vdW-DF2": [9.6, 10.3, 10.9], "r²SCAN+rVV10": [9.6, 10.4, 10.9], "optB88-vdW": [8.4, 9.3, 10.0], "RPBE": [7.5, 8.6, 9.4], "range": [2.1, 1.8, 1.5], "range_without_RPBE": [1.2, 1.1, 0.9]}}, "from_the_gas": {"about": "Of an ideal gas that is trapped at every collision, and then either leaves or takes this step, on 15 sites a nm². It assumes a free way to where the path begins, which may be a ready hole in the layer, so the real chance may be orders of magnitude lower.", "collisions_per_site_and_s_at_10_Pa": [4900.0, 4500.0, 4100.0], "log10_chance_per_collision_if_the_way_in_is_free": {"rev-vdW-DF2": [0.0, 0.0, 0.0], "r²SCAN+rVV10": [0.0, 0.0, 0.0], "optB88-vdW": [0.0, 0.0, 0.0], "RPBE": [-12.1, -11.2, -10.5], "range": [12.1, 11.2, 10.5], "range_without_RPBE": [0.0, 0.0, 0.0]}}}, "in_rev-vdW-DF2": {"apart": {"Ru(dmbd)(CO)3*": "Ru to 3 Ru; C to 1 Ru (×2); C to 3 Ru; C to 2 Ru; O to 1 Ru"}, "along_the_path": {"before": {"eV_against_the_top_on_the_structures_mesh": -0.55, "parting_C11–H13_Å": 1.11, "bonded": "Ru to 3 Ru; C to 1 Ru (×3); C to 3 Ru (×2); H to 1 Ru"}, "top": {"eV_against_the_top_on_the_structures_mesh": 0.0, "parting_C11–H13_Å": 1.61, "bonded": "Ru to 3 Ru; C to 1 Ru (×3); C to 3 Ru (×2); H to 1 Ru (×2)"}, "after": {"eV_against_the_top_on_the_structures_mesh": -0.62, "parting_C11–H13_Å": 3.12, "bonded": "Ru to 3 Ru; C to 1 Ru (×3); C to 3 Ru (×2); H to 1 Ru; H to 3 Ru"}}, "at_the_top": {"bonds_to_the_slab_Å": {"Ru1–Ru(s)": [2.6, 2.64, 2.79], "C10–Ru(s)": [2.38], "C11–Ru(s)": [2.1, 2.15, 2.19], "H12–Ru(s)": [1.86], "H13–Ru(s)": [1.68], "C18–Ru(s)": [2.05, 2.06, 2.16], "C20–Ru(s)": [2.07], "C22–Ru(s)": [2.0]}, "own_bonds_Å": {"Ru1–C2": 2.22, "C2–C5": 1.42, "C5–C6": 1.5, "C5–C10": 1.44, "C10–C11": 1.46, "C11–H12": 1.19, "C10–C14": 1.52, "Ru1–O19": 2.28, "C18–O19": 1.25, "Ru1–C20": 1.96, "C20–O21": 1.2, "Ru1–C22": 2.03, "C22–O23": 1.19}, "bader_charge_e": -1.43, "bader_charges_e": {"Ru1": 0.61, "C2": -0.17, "C5": -0.0, "C6": 0.02, "C10": -0.07, "C11": -0.38, "C14": -0.01, "C18": 0.4, "O19": -1.1, "C20": 0.66, "O21": -1.13, "C22": 0.7, "O23": -1.11}, "work_function_eV": {"the_layer_alone": 4.18, "with_it": 4.15}, "wavenumbers_cm-1": "863i 59 77 84 90 109 118 130 167 172 180 190 195 206 212 229 257 301 313 332 359 372 385 401 412 417 428 438 440 450 467 500 525 548 584 731 753 856 887 894 947 988 991 992 1092 1216 1244 1284 1311 1350 1360 1382 1388 1410 1421 1440 1460 1663 1733 1778 2065 2694 2898 2955 2957 2982 3015 3060 3101", "to_the_nearest_spectators_Å": ["C18–N(l) 2.91", "H17–N(l) 3.12", "O21–N(l) 3.18"], "structure_Å": "Ru1 0.00 0.00 2.07; C2 -0.19 -1.47 3.73; H3 -0.92 -1.02 4.40; H4 0.84 -1.45 4.08; C5 -0.64 -2.58 2.96; C6 -2.09 -2.95 3.01; H7 -2.57 -2.99 2.00; H8 -2.67 -2.24 3.61; H9 -2.20 -3.97 3.41; C10 0.30 -3.41 2.26; C11 -0.03 -4.52 1.38; H12 0.76 -5.38 1.62; H13 -1.38 -5.34 1.68; C14 1.73 -3.35 2.75; H15 1.78 -3.56 3.84; H16 2.19 -2.36 2.60; H17 2.36 -4.09 2.24; C18 2.59 0.09 1.30; O19 2.23 0.10 2.51; C20 -1.95 -0.09 1.91; O21 -2.92 0.01 2.61; C22 -0.03 2.03 1.95; O23 -0.02 2.76 2.90; Ru(s) 1.25 -0.57 -0.13; Ru(s) -0.05 1.83 -0.03; Ru(s) -1.46 -0.55 -0.05; Ru(s) -0.01 -2.91 -0.04; Ru(s) -1.42 -5.28 0.01; Ru(s) 1.34 -5.30 -0.15; Ru(s) 3.97 -0.58 -0.06; Ru(s) 2.65 1.78 -0.04; N(l) 3.95 2.66 1.18; N(l) 5.27 -4.52 1.18; N(l) -4.02 2.61 1.14"}}, "doubts": ["Some of these results are doubtful; see the notes after them."], "notes_on_the_results": {"doubts": ["Ru(dmbd)(CO)3* has a ligand that touches its Ru only by another atom than the usual C, which is 2.61 Å away.", "Ru(dmbd)(CO)3* on the clean face has a ligand that touches its Ru only by another atom than the usual C, which is 2.70 Å away.", "In rev-vdW-DF2 1 of 4 starts of Ru(dmbd)(CO)3* on the clean face didn't stay as they were. The lowest of those became Ru(dmbd)(CO)2* + CO*, 0.15 eV above the given state, which may be short-lived."]}, "run_times": ["a search for a fragment's layers with the learned potential PET-MAD (162 atoms): 2,599 s on 16 vCPUs (AMD EPYC).", "anneals by molecular dynamics, and relaxations with a learned potential, and not DFT (112 atoms): 93 s on one shared H100.", "relaxations with a learned potential, and not DFT (112 atoms): 1 s on one shared H100.", "rev-vdW-DF2 relaxation of a slab in our DFT code, 4 runs (112 atoms): 84 to 139 s each on 16 vCPUs (AMD EPYC).", "rev-vdW-DF2 single point on a slab in our DFT code, with a search for lower electronic states, 4 runs (112 to 135 atoms): 97 to 1,168 s each on 16 vCPUs (AMD EPYC).", "a search for a fragment's poses with the learned potential PET-MAD (123 atoms): 978 s on 16 vCPUs (AMD EPYC).", "a search for a step's saddles with the learned potential PET-MAD, 2 runs (123 to 135 atoms): 1,520 to 2,658 s each on 16 vCPUs (AMD EPYC, Intel Xeon).", "a search for a fragment's poses among spectators with the learned potential PET-MAD (135 atoms): 1,203 s on 16 vCPUs (AMD EPYC).", "rev-vdW-DF2 search for a saddle and its ends in our DFT code, with the learned potential PET-MAD choosing the steps (135 atoms): 1,667 s on 16 vCPUs (AMD EPYC).", "r²SCAN+rVV10 single point on a slab in our DFT code, with a search for lower electronic states, 2 runs (112 to 135 atoms): 444 to 459 s each on 16 vCPUs (AMD EPYC).", "optB88-vdW single point on a slab in our DFT code, with a search for lower electronic states, 2 runs (112 to 135 atoms): 148 to 245 s each on 16 vCPUs (AMD EPYC).", "RPBE single point on a slab in our DFT code, with a search for lower electronic states, 2 runs (112 to 135 atoms): 102 to 122 s each on 16 vCPUs (AMD EPYC).", "rev-vdW-DF2 force constants of an adsorbate by finite differences in our DFT code, 4 runs (135 atoms): 1,122 to 1,704 s each on 16 vCPUs (AMD EPYC)."]}